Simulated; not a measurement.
{"series": "Ions by the loss of O from Sb(O)X2, in the gas", "what_changes": "the ligand X", "about": "These values are gathered from the members' own records, and the series may have further members that aren't given here. A pair of members is compared in the methods that have both. The methods disagree on it if two put it in opposite orders, each by more than any stated margin, and it's otherwise too close to tell if one is within that margin. Signs are counted likewise. A percentage is null where the mean size is within the margin. Agreement between methods doesn't show that they're right.", "quantities": [{"quantity": "the threshold at 0 K of dissociative attachment, with the electron on what is lost, in eV", "methods_and_checks": ["A threshold is the least energy that an electron has to bring for the parts at rest, with no barrier or resonance calculated, and a negative one means that the step gives out energy. Single points in PySCF, in a triple-zeta basis with diffuse functions (quadruple zeta for CCSD(T)), on ωB97X-D3(BJ) structures, with a shared spin–orbit shift and, unless the value is vertical, zero-point energy. A member may never have been made. Each ion has the lowest form that any start reached. Other isomers weren't searched for, and may lie lower. Thresholds of attachment aren't checked against measurements."], "members": [{"member": "e⁻ + SbOF2 → SbF2 + O⁻ (X = F)", "ωB97M-V": 1.69, "PBE0-D3(BJ)": 1.78, "r²SCAN-D4": 1.85, "B2GP-PLYP-D3(BJ)": 1.71, "CCSD(T)": 1.78}, {"member": "e⁻ + SbOCl2 → SbCl2 + O⁻ (X = Cl)", "ωB97M-V": 1.47, "PBE0-D3(BJ)": 1.57, "r²SCAN-D4": 1.65, "B2GP-PLYP-D3(BJ)": 1.47, "CCSD(T)": 1.56}, {"member": "e⁻ + SbOBr2 → SbBr2 + O⁻ (X = Br)", "ωB97M-V": 1.42, "PBE0-D3(BJ)": 1.53, "r²SCAN-D4": 1.62, "B2GP-PLYP-D3(BJ)": 1.42, "CCSD(T)": 1.52}, {"member": "e⁻ + SbO(OH)2 → Sb(OH)2 + O⁻ (X = OH, hydroxo)", "ωB97M-V": 1.77, "PBE0-D3(BJ)": 1.85, "r²SCAN-D4": 1.93, "B2GP-PLYP-D3(BJ)": 1.77, "CCSD(T)": 1.85}], "agreement": {"margin": 0.05, "all methods": {"on_each_member's_sign": {"agree": 4, "disagree": 0}, "on_each_pair's_order": {"agree": 5, "disagree": 0, "too_close_to_tell": 1}}, "PBE0-D3(BJ) against ωB97M-V": {"on_each_member's_sign": {"agree": 4, "disagree": 0}, "on_each_pair's_order": {"agree": 5, "disagree": 0, "too_close_to_tell": 1}, "mean_difference": 0.095, "mean_absolute_difference_as_percent_of_the_mean_size": 6.0, "mean_absolute_difference_in_changes_between_members_as_percent_of_their_mean_size": 7.9}, "r²SCAN-D4 against ωB97M-V": {"on_each_member's_sign": {"agree": 4, "disagree": 0}, "on_each_pair's_order": {"agree": 5, "disagree": 0, "too_close_to_tell": 1}, "mean_difference": 0.175, "mean_absolute_difference_as_percent_of_the_mean_size": 11.0, "mean_absolute_difference_in_changes_between_members_as_percent_of_their_mean_size": 11.0}, "B2GP-PLYP-D3(BJ) against ωB97M-V": {"on_each_member's_sign": {"agree": 4, "disagree": 0}, "on_each_pair's_order": {"agree": 5, "disagree": 0, "too_close_to_tell": 1}, "mean_difference": 0.005, "mean_absolute_difference_as_percent_of_the_mean_size": 0.3, "mean_absolute_difference_in_changes_between_members_as_percent_of_their_mean_size": 4.7}, "CCSD(T) against ωB97M-V": {"on_each_member's_sign": {"agree": 4, "disagree": 0}, "on_each_pair's_order": {"agree": 5, "disagree": 0, "too_close_to_tell": 1}, "mean_difference": 0.09, "mean_absolute_difference_as_percent_of_the_mean_size": 5.7, "mean_absolute_difference_in_changes_between_members_as_percent_of_their_mean_size": 4.7}}}, {"quantity": "the threshold at 0 K of dissociative ionisation, in eV", "methods_and_checks": ["A threshold is the least energy that an electron has to bring for the parts at rest, with no barrier or resonance calculated, and a negative one means that the step gives out energy. Single points in PySCF, in a triple-zeta basis with diffuse functions (quadruple zeta for CCSD(T)), on ωB97X-D3(BJ) structures, with a shared spin–orbit shift and, unless the value is vertical, zero-point energy. A member may never have been made. Each ion has the lowest form that any start reached. Other isomers weren't searched for, and may lie lower. The check that follows covers only the members that are marked as within it. On 16 measured thresholds of dissociative ionisation (of halomethanes, three hydrides and three carbonyls), ωB97M-V is off by a mean of 0.25 eV (2.1%), which passes the limit of 3% that was set beforehand, as do its trends."], "members": [{"member": "e⁻ + SbOF2 → SbF2⁺ + O + 2 e⁻ (X = F)", "ωB97M-V": 11.81, "PBE0-D3(BJ)": 11.85, "r²SCAN-D4": 12.04, "B2GP-PLYP-D3(BJ)": 11.71, "CCSD(T)": 11.76}, {"member": "e⁻ + SbOCl2 → SbCl2⁺ + O + 2 e⁻ (X = Cl)", "ωB97M-V": 11.27, "PBE0-D3(BJ)": 11.26, "r²SCAN-D4": 11.47, "B2GP-PLYP-D3(BJ)": 11.13, "CCSD(T)": 11.23}, {"member": "e⁻ + SbOBr2 → SbBr2⁺ + O + 2 e⁻ (X = Br)", "ωB97M-V": 11.04, "PBE0-D3(BJ)": 10.99, "r²SCAN-D4": 11.21, "B2GP-PLYP-D3(BJ)": 10.84, "CCSD(T)": 10.98}, {"member": "e⁻ + SbO(OH)2 → Sb(OH)2⁺ + O + 2 e⁻ (X = OH, hydroxo)", "ωB97M-V": 10.65, "PBE0-D3(BJ)": 10.66, "r²SCAN-D4": 10.84, "B2GP-PLYP-D3(BJ)": 10.5, "CCSD(T)": 10.61}], "agreement": {"margin": 0.05, "all methods": {"on_each_member's_sign": {"agree": 4, "disagree": 0}, "on_each_pair's_order": {"agree": 6, "disagree": 0}}, "PBE0-D3(BJ) against ωB97M-V": {"on_each_member's_sign": {"agree": 4, "disagree": 0}, "on_each_pair's_order": {"agree": 6, "disagree": 0}, "mean_difference": -0.0025, "mean_absolute_difference_as_percent_of_the_mean_size": 0.2, "mean_absolute_difference_in_changes_between_members_as_percent_of_their_mean_size": 7.8}, "r²SCAN-D4 against ωB97M-V": {"on_each_member's_sign": {"agree": 4, "disagree": 0}, "on_each_pair's_order": {"agree": 6, "disagree": 0}, "mean_difference": 0.198, "mean_absolute_difference_as_percent_of_the_mean_size": 1.8, "mean_absolute_difference_in_changes_between_members_as_percent_of_their_mean_size": 5.1}, "B2GP-PLYP-D3(BJ) against ωB97M-V": {"on_each_member's_sign": {"agree": 4, "disagree": 0}, "on_each_pair's_order": {"agree": 6, "disagree": 0}, "mean_difference": -0.147, "mean_absolute_difference_as_percent_of_the_mean_size": 1.3, "mean_absolute_difference_in_changes_between_members_as_percent_of_their_mean_size": 8.4}, "CCSD(T) against ωB97M-V": {"on_each_member's_sign": {"agree": 4, "disagree": 0}, "on_each_pair's_order": {"agree": 6, "disagree": 0}, "mean_difference": -0.0475, "mean_absolute_difference_as_percent_of_the_mean_size": 0.4, "mean_absolute_difference_in_changes_between_members_as_percent_of_their_mean_size": 1.9}}}, {"quantity": "the threshold at 0 K of dissociative attachment, with the electron on what remains, in eV", "methods_and_checks": ["A threshold is the least energy that an electron has to bring for the parts at rest, with no barrier or resonance calculated, and a negative one means that the step gives out energy. Single points in PySCF, in a triple-zeta basis with diffuse functions (quadruple zeta for CCSD(T)), on ωB97X-D3(BJ) structures, with a shared spin–orbit shift and, unless the value is vertical, zero-point energy. A member may never have been made. Each ion has the lowest form that any start reached. Other isomers weren't searched for, and may lie lower. Thresholds of attachment aren't checked against measurements."], "members": [{"member": "e⁻ + SbOF2 → SbF2⁻ + O (X = F)", "ωB97M-V": 1.75, "PBE0-D3(BJ)": 1.81, "r²SCAN-D4": 2.07, "B2GP-PLYP-D3(BJ)": 1.75, "CCSD(T)": 1.78}, {"member": "e⁻ + SbOCl2 → SbCl2⁻ + O (X = Cl)", "note": "The methods disagree on the spin of SbCl2⁻: the triplet is lower in PBE0-D3(BJ) and r²SCAN-D4, by up to 0.10 eV. The relaxed SbCl2⁻ is taken as the singlet in every method.", "ωB97M-V": 1.05, "PBE0-D3(BJ)": 1.14, "r²SCAN-D4": 1.4, "B2GP-PLYP-D3(BJ)": 1.02, "CCSD(T)": 1.06}, {"member": "e⁻ + SbOBr2 → SbBr2⁻ + O (X = Br)", "note": "The methods disagree on the spin of SbBr2⁻: the singlet is lower in ωB97M-V, by up to 0.03 eV. The relaxed SbBr2⁻ is taken as the triplet in every method.", "ωB97M-V": 0.94, "PBE0-D3(BJ)": 0.92, "r²SCAN-D4": 1.12, "B2GP-PLYP-D3(BJ)": 0.84, "CCSD(T)": 0.92}, {"member": "e⁻ + SbO(OH)2 → Sb(OH)2⁻ + O (X = OH, hydroxo)", "ωB97M-V": 2.19, "PBE0-D3(BJ)": 2.23, "r²SCAN-D4": 2.46, "B2GP-PLYP-D3(BJ)": 2.15, "CCSD(T)": 2.15}], "agreement": {"margin": 0.05, "all methods": {"on_each_member's_sign": {"agree": 4, "disagree": 0}, "on_each_pair's_order": {"agree": 6, "disagree": 0}}, "PBE0-D3(BJ) against ωB97M-V": {"on_each_member's_sign": {"agree": 4, "disagree": 0}, "on_each_pair's_order": {"agree": 6, "disagree": 0}, "mean_difference": 0.0425, "mean_absolute_difference_as_percent_of_the_mean_size": 3.5, "mean_absolute_difference_in_changes_between_members_as_percent_of_their_mean_size": 7.9}, "r²SCAN-D4 against ωB97M-V": {"on_each_member's_sign": {"agree": 4, "disagree": 0}, "on_each_pair's_order": {"agree": 6, "disagree": 0}, "mean_difference": 0.28, "mean_absolute_difference_as_percent_of_the_mean_size": 18.9, "mean_absolute_difference_in_changes_between_members_as_percent_of_their_mean_size": 12.6}, "B2GP-PLYP-D3(BJ) against ωB97M-V": {"on_each_member's_sign": {"agree": 4, "disagree": 0}, "on_each_pair's_order": {"agree": 6, "disagree": 0}, "mean_difference": -0.0425, "mean_absolute_difference_as_percent_of_the_mean_size": 2.9, "mean_absolute_difference_in_changes_between_members_as_percent_of_their_mean_size": 7.0}, "CCSD(T) against ωB97M-V": {"on_each_member's_sign": {"agree": 4, "disagree": 0}, "on_each_pair's_order": {"agree": 6, "disagree": 0}, "mean_difference": -0.005, "mean_absolute_difference_as_percent_of_the_mean_size": 1.7, "mean_absolute_difference_in_changes_between_members_as_percent_of_their_mean_size": 5.4}}}]}